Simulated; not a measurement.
{"formula": "Cs3Na3Bi2", "space_group": "P3m1", "property": "relaxed structure and formation energy", "method": {"name": "r²SCAN+rVV10", "program": "dft"}, "notes": ["The hull is built from a list of measured and predicted phases of these elements, in the same method. Most of those were relaxed by a learned potential and then loosely by DFT, which in a few left the potential's cell as it was.", "Without spin–orbit coupling, which lowers free atoms of Tl, Pb, Bi and Po, the cohesive energy is too high.", "A label such as Cs1 counts that element's sites, in the structure's order.", "The formation energy is relative to bcc Cs, bcc Na and rhombohedral Bi.", "Our list of phases has no other structure of this formula, so none was compared.", "Without spin–orbit coupling, the gap in r²SCAN+rVV10 of a compound of Pb, Bi or Po can be far wider than the real one, as it is in PbTe and Bi₂Te₃.", "With spin–orbit coupling a gap in r²SCAN+rVV10 is usually too narrow, so it needn't be nearer the real one than the gap without."], "caution": "Some of these results are doubtful; see the notes after them.", "structure": {"cell": {"a": 5.683, "c": 12.607}, "sites": [["Cs", "1a", 0, 0, 0], ["Cs", "1a", 0, 0, 0.3303], ["Cs", "1b", "1/3", "2/3", 0.5048], ["Na", "1b", "1/3", "2/3", 0.7943], ["Na", "1c", "2/3", "1/3", 0.1646], ["Na", "1c", "2/3", "1/3", 0.7028], ["Bi", "1a", 0, 0, 0.6867], ["Bi", "1b", "1/3", "2/3", 0.1715]], "relaxed_in": "r²SCAN+rVV10", "before_relaxation": {"source": "a calculated one from the Open Quantum Materials Database", "space_group": "P3m1", "cell": {"a": 5.745, "c": 12.673}, "sites": [["Cs", "1a", 0, 0, 0], ["Cs", "1a", 0, 0, 0.3286], ["Cs", "1b", "1/3", "2/3", 0.5161], ["Na", "1b", "1/3", "2/3", 0.808], ["Na", "1c", "2/3", "1/3", 0.1626], ["Na", "1c", "2/3", "1/3", 0.7129], ["Bi", "1a", 0, 0, 0.692], ["Bi", "1b", "1/3", "2/3", 0.1688]]}}, "values": {"formation_energy_eV_per_atom": -0.479, "energy_above_hull_meV_per_atom": 43, "cohesive_energy_eV_per_atom": 1.83, "band_gap_eV": 0.22, "gap_is_direct": true, "least_direct_gap_eV": 0.22, "density_g_per_cm3": 4.17, "volume_Å3_per_atom": 44.07, "magnetic_order": "none", "formation_energy_with_spin_orbit_eV_per_atom": -0.475, "band_gap_with_spin_orbit_eV": 0.0, "states_at_fermi_level_with_spin_orbit_per_eV_per_atom": null, "dimensions_of_bonding": 3, "is_polar": true, "nearest_neighbours_Å": {"Na–Bi": 3.28, "Na–Na": 3.48, "Cs–Na": 3.65, "Cs–Bi": 3.84}, "neighbours": {"Cs1": "6 Na (3 at 3.88 and 3 at 4.18 Å), 4 Bi (3 at 3.93 and 1 at 3.95 Å) and 1 Cs at 4.16 Å", "Cs2": "4 Bi (3 at 3.84 and 1 at 4.49 Å), 3 Na at 3.89 Å and 4 Cs (3 at 3.95 and 1 at 4.16 Å)", "Cs3": "4 Na (1 at 3.65 and 3 at 4.12 Å), 3 Cs at 3.95 Å and 4 Bi (3 at 4.00 and 1 at 4.20 Å)", "Na1": "3 Na at 3.48 Å, 3 Bi at 3.55 Å and 4 Cs (1 at 3.65 and 3 at 4.18 Å)", "Na2": "3 Bi at 3.28 Å and 6 Cs (3 at 3.88 and 3 at 3.89 Å)", "Na3": "3 Bi at 3.29 Å, 3 Na at 3.48 Å and 3 Cs at 4.12 Å", "Bi1": "6 Na (3 at 3.29 and 3 at 3.55 Å) and 5 Cs (1 at 3.95, 3 at 4.00 and 1 at 4.49 Å)", "Bi2": "3 Na at 3.28 Å and 7 Cs (3 at 3.84, 3 at 3.93 and 1 at 4.20 Å)"}, "lowest_mixture_of_other_formulas": [{"formula": "Cs2NaBi", "space_group": "P6_3/mmc", "share_of_atoms": 0.75, "formation_energy_eV_per_atom": -0.53, "structure_is_from": "OQMD"}, {"formula": "Na3Bi", "space_group": "P6_3/mmc", "share_of_atoms": 0.25, "formation_energy_eV_per_atom": -0.495, "structure_is_from": "the Materials Project"}], "energy_above_that_mixture_meV_per_atom": 43}, "notes_on_the_results": {"notes": ["DFT reaches this structure both by itself and after a learned potential has taken the relaxation's first steps. No distortion of lower symmetry was looked for, except any that an order of spins or orbitals brings, so the crystal may be unstable against one.", "The values with spin–orbit coupling rest on a further run, with no atom moved. All the others leave it out. Its states at the Fermi level have no value with spin–orbit coupling, since the mesh of k-points doesn't resolve so few.", "With a gap as narrow as this crystal's, r²SCAN+rVV10 can put the wrong valley lowest, as it does in Ge.", "No moments survive from a start with parallel spins.", "The band gap is direct, at Γ.", "With spin–orbit coupling any gap is at most 0.05 eV."], "on_the_method": {"known_error": "On compounds with a large volume per atom in our tests, it missed measured formation enthalpies by 0.06 eV per atom and volumes by 1.7% on average. Its competing phases and elements may have used any of our builds. Put on one zero, their energies agreed within 0.13 meV per atom in nine of ten, but about one magnetic run in fifty ended in another state."}}, "run_times": {"relaxation_and_ground_state": ["The learned potential PET-MAD, first guess at the structure, which DFT may not use (8 atoms): 13 s on 4 vCPUs (AMD EPYC).", "r²SCAN+rVV10 single point, 5 runs (8 atoms): from 11 s (50 k-points) to 24 s (50 k-points, spin-polarised, light settings) on 4 vCPUs (Intel Xeon), summing to 90 s.", "r²SCAN+rVV10 relaxation, 2 runs (8 atoms): 6 s (75 k-points, 7 steps) and 16 s (144 k-points, 5 steps) on 16 vCPUs.", "r²SCAN+rVV10 relaxation (8 atoms, 36 k-points, 4 steps): 28 s on 4 vCPUs (Intel Xeon).", "r²SCAN+rVV10 single point with band energies (8 atoms, 72 k-points, bands at 68 k-points): 10 s on 16 vCPUs (Intel Xeon).", "r²SCAN+rVV10 single point with band energies (8 atoms, 72 k-points, bands at 12 k-points): 19 s on 4 vCPUs (Intel Xeon).", "r²SCAN+rVV10+SOC single point with band energies (8 atoms, 50 k-points, bands at 7 k-points): 5 s on 16 vCPUs (AMD EPYC).", "r²SCAN+rVV10+SOC single point with density of states (8 atoms, 75 k-points, 600-point k-mesh for the density of states): 80 s on 16 vCPUs (Intel Xeon).", "Together these used 41 vCPU-minutes."]}}